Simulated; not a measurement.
{"formula": "CaCu6Au6", "space_group": "Immm", "property": "optical response and colour of a metal", "method": {"name": "r²SCAN", "program": "dft", "known_error": "In our tests on 21 metals, its reflectance near 633 nm missed the measured one by 4 percentage points in the median, but by 19 to 28 in copper, TiN and AuAl₂, and in an earlier test by 38 in VN."}, "notes": ["The spectrum is that of independent particles, without local fields or spin–orbit coupling. The free electrons' damping isn't calculated, but taken as 0.1 eV. The transitions between bands are smeared by 0.1 eV, and their lifetimes, which would smooth peaks and dips, are left out.", "A reflectance is a flat surface's at normal incidence, and the colour is that of its mirror reflection in daylight. They and ε are means over polarisations. The film is free-standing and has that mean ε, and the sunlight is AM1.5G. The sphere is far smaller than the wavelength, and a value for a range is a mean over photon energy.", "r²SCAN puts the filled d bands of Cu and Au too high, so any transitions from them begin too low, in a true metal by some tenths of an eV.", "The lowest plasmon is taken as the first energy at which ε₁ rises through zero with an ε₂ under 2, or under 5 if that zero is sharp."], "values": {"unscreened_plasma_energy_of_free_electrons_eV": 5.81, "least_unscreened_plasma_energy_over_polarisations_eV": 5.4, "polarisation_of_plasmon_and_onset": "along b", "lowest_plasmon_eV": null, "interband_onset_eV": null, "reflectance_percent": {"450 nm": 53, "550 nm": 61, "633 nm": 71, "650 nm": 73}, "permittivity_at_633_nm": {"ε1": -11, "ε2": 10}, "interband_ε2": {"0.5 eV": 121, "0.75 eV": 66, "1 eV": 36, "1.25 eV": 19, "1.5 eV": 12, "2 eV": 9.7, "3 eV": 8.8, "5 eV": 4.4}, "plasmonic_quality_−ε1/ε2_at_633_nm": 1.1, "colour_CIELAB": {"L*": 83, "a*": 3, "b*": 9, "C*": 10}, "sunlight_absorbed_by_an_opaque_piece_percent": 26, "daylight_through_a_10_nm_film_percent": 37, "width_of_hyperbolic_range_eV": 0.0, "absorption_of_a_small_sphere_in_water_um2_per_um3": {"400 to 700 nm": 25, "700 to 1350 nm": 2.8}, "mean_interband_ε2_from_800_to_2500_nm": 45}, "structure": {"cell": {"a": 5.145, "b": 8.851, "c": 8.896}, "sites": [["Ca", "2a", 0, 0, 0], ["Cu", "4j", 0.5, 0, 0.2379], ["Cu", "8k", 0.25, 0.25, 0.25], ["Au", "4g", 0, 0.3417, 0], ["Au", "4h", 0, 0.3143, 0.5], ["Au", "4i", 0, 0, 0.3366]], "relaxed_in": "r²SCAN", "starting_structure": "a calculated one from the Alexandria database"}, "ground_state": {"method": "r²SCAN", "program": "dft", "energy_above_hull_meV_per_atom": 3, "magnetic_order": "none"}, "notes_on_the_results": {"notes": ["The free electrons' plasma energy is 5.81 eV (5.4 along a, 6.1 along b and 5.9 along c). The plasmon is given for light polarised along b, where the crystal conducts best. That polarisation's ε₁ first rises through zero at 7.55 eV, but with an ε₂ of 2.6 that is too damped to count as a plasmon. With such a loss a zero counts only if its width is under a fifth of its energy, and this one's width is 3.99 eV. That polarisation has no plasmon up to 23 eV.", "For light polarised along b, the ε₂ of the transitions between bands is already over 1 at 0.3 eV, the lowest energy that is looked at, so no onset is given.", "At 633 nm, depending on the polarisation, it reflects 67% along a, 70% along b and 76% along c, a contrast of 9 points.", "The absorption of a small sphere of it in water has no strong, clear peak between 0.5 and 5 eV, but rises to 106 μm² per μm³ by 5 eV. The sphere's plasmon needs ε₁ near −3.5 and a small ε₂.", "From 5.82 eV to 6.10 eV, ε₁ is negative for one polarisation and positive for another, and that is the widest of several such stretches. But to count as hyperbolic it has to be larger in size than ε₂ in both, and no such range is 0.05 eV wide. Within that stretch it comes nearest at 5.96 eV, where ε is −0.68 + 3.5i along a, −0.30 + 3.3i along b and 0.15 + 4.1i along c."]}, "run_times": {"this_property": ["r²SCAN single point with independent-particle optics (13 atoms, 320 k-points, 80-point k-mesh for the optics, 188 bands, k·p interpolation between the k-points): 2.9 min on 4 vCPUs (Intel Xeon)."]}}